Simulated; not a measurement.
{"formula": "C14H14O3", "space_group": "P-1", "property": "relaxed structure and formation energy", "method": {"name": "r²SCAN+rVV10", "program": "dft", "known_error": "On molecular and organic crystals with hydrogen in our tests, none with a Hubbard U, it put 14 formation energies 0.1 eV per atom below their measured enthalpies, and made volumes 5% too small, on average. Its competing phases and elements may have used any of our builds. Put on one zero, their energies agreed within 0.13 meV per atom in nine of ten, but about one magnetic run in fifty ended in another state."}, "notes": ["DFT took every step of the relaxation. No distortion of lower symmetry was looked for, except any that an order of spins or orbitals brings, so the crystal may be unstable against one.", "The hull is built from a list of measured and predicted phases of these elements, in the same method. Most of those were relaxed by a learned potential and then loosely by DFT, which in a few left the potential's cell as it was.", "The formation energy leaves out zero-point energy, which matters with so much hydrogen.", "The cohesive energy is relative to free atoms, and not to free molecules.", "An organic compound can lie far above the hull and still keep, since its bonds change only over high barriers.", "The groups are judged by their atoms' distances, and leave out bonds to metals.", "A label such as C1 counts that element's sites, in the structure's order.", "The formation energy is relative to graphite, H₂ molecules and O₂ molecules.", "Our list of phases has no other structure of this formula, so none was compared.", "In a crystal of molecules, the gap in r²SCAN+rVV10 was typically 35 to 45% narrower than by G₀W₀ in our tests."], "values": {"formation_energy_eV_per_atom": -0.249, "energy_above_hull_meV_per_atom": 143, "cohesive_energy_eV_per_atom": 5.06, "band_gap_eV": 2.22, "gap_is_direct": true, "least_direct_gap_eV": 2.22, "density_g_per_cm3": 1.49, "volume_Å3_per_atom": 8.3, "magnetic_order": "none", "covalent_groups_of_non_metals_per_formula_unit": {"C14H14O3": 1}, "dimensions_of_bonding": 0, "is_polar": false, "nearest_neighbours_Å": {"H–O": 0.98, "C–H": 1.08, "C–O": 1.26, "C–C": 1.37}, "neighbours": {"C1, C2 and C7": "1 H at 1.08 Å and 2 C at 1.37 to 1.42 Å (C–C–C 121 to 123°)", "C3, C9 and C14": "1 O at 1.26 to 1.35 Å and 2 C at 1.38 to 1.50 Å", "C4, C5, C6, C10 and C11": "3 C at 1.37 to 1.50 Å", "C8, C12 and C13": "3 H at 1.09 Å and 1 C at 1.50 Å", "H1, H2, H4, H5, H6, H7, H8, H9, H10, H11, H13 and H14": "1 C at 1.08 to 1.09 Å", "H3": "1 O at 0.98 Å, facing 1 O at 1.74 Å (O–H···O 143°)", "H12": "2 O at 1.07 and 1.35 Å (156° apart)", "O1 and O2": "1 H at 0.98 to 1.07 Å and 1 C at 1.33 to 1.35 Å", "O3": "1 C at 1.26 Å and 1 H at 1.35 Å"}, "lowest_mixture_of_other_formulas": [{"formula": "C", "share_of_atoms": 0.387}, {"formula": "CH4", "space_group": "I-43m", "share_of_atoms": 0.323, "formation_energy_eV_per_atom": -0.258, "structure_is_from": "the Materials Project"}, {"formula": "H2O", "space_group": "R-3", "share_of_atoms": 0.29, "formation_energy_eV_per_atom": -1.067, "structure_is_from": "the Materials Project"}], "energy_above_that_mixture_meV_per_atom": 143}, "structure": {"cell": {"a": 7.07, "b": 7.41, "c": 10.522, "alpha": 88.47, "beta": 74.18, "gamma": 76.09}, "sites": [["C", "2i", 0.0126, 0.2103, 0.2898], ["C", "2i", 0.0688, 0.4718, 0.1573], ["C", "2i", 0.053, 0.4047, 0.7399], ["C", "2i", 0.1015, 0.2783, 0.1708], ["C", "2i", 0.1114, 0.669, 0.6032], ["C", "2i", 0.1478, 0.4733, 0.617], ["C", "2i", 0.2035, 0.7387, 0.4814], ["C", "2i", 0.2268, 0.1486, 0.0558], ["C", "2i", 0.2787, 0.3559, 0.5081], ["C", "2i", 0.3277, 0.6269, 0.375], ["C", "2i", 0.3705, 0.4277, 0.3863], ["C", "2i", 0.3897, 0.6618, 0.8512], ["C", "2i", 0.4107, 0.7229, 0.2525], ["C", "2i", 0.5016, 0.2917, 0.284], ["H", "2i", 0.0347, 0.0614, 0.3009], ["H", "2i", 0.1348, 0.5284, 0.0641], ["H", "2i", 0.179, 0.1516, 0.6854], ["H", "2i", 0.1675, 0.1773, 0.9696], ["H", "2i", 0.174, 0.8886, 0.4736], ["H", "2i", 0.229, 0.0047, 0.0813], ["H", "2i", 0.2859, 0.5764, 0.8461], ["H", "2i", 0.3032, 0.792, 0.9053], ["H", "2i", 0.3832, 0.1625, 0.0253], ["H", "2i", 0.3581, 0.6881, 0.1698], ["H", "2i", 0.3607, 0.8729, 0.2712], ["H", "2i", 0.4178, 0.1158, 0.4316], ["H", "2i", 0.4242, 0.3114, 0.7792], ["H", "2i", 0.4963, 0.5851, 0.903], ["O", "2i", 0.0786, 0.2217, 0.7622], ["O", "2i", 0.3148, 0.1737, 0.5238], ["O", "2i", 0.4682, 0.8797, 0.6941]], "relaxed_in": "r²SCAN+rVV10", "before_relaxation": {"source": "a measured one from the Crystallography Open Database", "space_group": "P-1", "cell": {"a": 7.269, "b": 7.517, "c": 10.7, "alpha": 88.77, "beta": 73.9, "gamma": 76.2}, "sites": [["C", "2i", 0.0055, 0.2134, 0.2911], ["C", "2i", 0.0583, 0.4693, 0.1602], ["C", "2i", 0.0594, 0.4079, 0.7387], ["C", "2i", 0.0904, 0.2793, 0.1737], ["C", "2i", 0.115, 0.6657, 0.603], ["C", "2i", 0.1503, 0.474, 0.6167], ["C", "2i", 0.2046, 0.7333, 0.482], ["C", "2i", 0.2129, 0.1492, 0.0597], ["C", "2i", 0.2776, 0.3567, 0.5084], ["C", "2i", 0.3241, 0.6231, 0.3774], ["C", "2i", 0.3658, 0.4263, 0.3884], ["C", "2i", 0.4032, 0.6651, 0.8481], ["C", "2i", 0.4053, 0.7178, 0.2561], ["C", "2i", 0.493, 0.291, 0.2861], ["H", "2i", 0.023, 0.084, 0.3017], ["H", "2i", 0.114, 0.518, 0.0761], ["H", "2i", 0.172, 0.163, 0.688], ["H", "2i", 0.172, 0.173, 0.982], ["H", "2i", 0.18, 0.864, 0.4777], ["H", "2i", 0.198, 0.034, 0.074], ["H", "2i", 0.304, 0.592, 0.8454], ["H", "2i", 0.333, 0.776, 0.8996], ["H", "2i", 0.348, 0.147, 0.038], ["H", "2i", 0.36, 0.688, 0.1833], ["H", "2i", 0.36, 0.85, 0.275], ["H", "2i", 0.41, 0.12, 0.434], ["H", "2i", 0.446, 0.316, 0.7765], ["H", "2i", 0.497, 0.594, 0.8927], ["O", "2i", 0.0842, 0.2269, 0.7619], ["O", "2i", 0.3115, 0.1766, 0.5253], ["O", "2i", 0.4771, 0.8771, 0.6929]]}}, "measured": ["Measured at 215 K: a = 7.269 Å, b = 7.517 Å, c = 10.700 Å, α = 88.77°, β = 73.90° and γ = 76.20° (Acta Crystallographica C, 1994; COD 2009993). The relaxed volume is 5.6% smaller. In the measured cell, the relaxed fractional coordinates put every atom but H within 0.11 Å of its measured place, and every H within 0.31 Å. A measured place of H is often rough, above all where it was found with X-rays, which hardly see H and put it too near the atom that it is bonded to."], "notes_on_the_results": {"notes": ["Its volume ends 6% smaller than in the measured structure from which it began. The calculation leaves out thermal and zero-point expansion.", "The strongest bonds, judged by their lengths, form separate C₁₄H₁₄O₃ groups, and the shortest contact between those is H–H at 2.31 Å. Between atoms other than H it is O–O at 2.98 Å.", "Started from a learned potential's guess instead, DFT ends with 2 of the 62 atoms over 0.15 Å from the places that are given, by up to 0.21 Å for H. That is 7 meV higher for all 62 atoms together.", "No moments survive from a start with parallel spins.", "The band gap is direct, at the zone-boundary point k = (0.5, 0, 0). Here k is in the reciprocal axes of the conventional cell."]}, "run_times": {"relaxation_and_ground_state": ["The learned potential PET-MAD, first guess at the structure, which DFT may not use (62 atoms): 53 s on 4 vCPUs (AMD EPYC).", "r²SCAN+rVV10 single point, 2 runs (62 atoms, 18 k-points, spin-polarised): 10 to 11 s each on 16 vCPUs (AMD EPYC).", "r²SCAN+rVV10 relaxation, 7 runs (62 atoms): from 10 s (18 k-points, 2 steps) to 51 s (90 k-points, 2 steps) on 16 vCPUs, summing to 2.9 min.", "r²SCAN+rVV10 single point with band energies, 2 runs (62 atoms, 18 k-points): 11 s (bands at 24 k-points) and 29 s (bands at 108 k-points) on 16 vCPUs (AMD EPYC).", "Together these used 66 vCPU-minutes."]}}